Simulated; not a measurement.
{"formula": "LiTaO3", "space_group": "R3c", "property": "a dopant's or impurity's charge states, levels and formation energy", "of": {"defect": "Ru on Ta's site"}, "series": ["Guests on Ta's site in LiTaO3 (R3c)", "Ru on Ta's site in different crystals"], "results": {"r²SCAN": {"method": {"name": "r²SCAN supercell at one k-point, searched from several starting structures in PBEsol, corrected for its size, and set against HSE06's band edges, with the energies of the states that are stable or nearly so from a larger supercell of 190 atoms", "program": "VASP 6.6.1 for the supercells and the alignment of the band edges, and our DFT code for the host's permittivities, gap in HSE06 and competing phases, with our own scripts for the search, the relaxations and the size correction", "known_error": "As it's run here, against 33 measured levels of 4d and 5d metals on a site (21 in Si or Ge), this method was 0.18 eV off on average, or 14% of the gap (35% at worst), and mostly too high, where guessing mid-gap is 26% off. Any that it didn't find in the gap (5) count as at its edge. That passed our mark. The tests of the method as it's run here weren't blind: the calculation, and our rules for which values count, were refined after results on those cases had been seen, though nothing was fitted to them. Formation energies were checked only for 8 interstitial 3d metals in Si, and were 0.43 eV (16%) from measured ones on average, and mostly too low.", "formation_energies": "They are VASP's, all lowered by 0.04 eV, which is our DFT code's difference from it on single points at a charge of 0, each with its own elements. That is because VASP's PAW files here are lighter."}, "values": {"host_band_gap_in_HSE06_eV": 5.44, "stable_charges": [3, 2, 1, 0, -1, -2, -3], "further_charges_may_be_stable": true, "transition_levels": [{"charges": "+3/+2", "above_valence_band_eV": 1.23, "below_conduction_band_eV": 4.2}, {"charges": "+2/+1", "above_valence_band_eV": 1.35, "below_conduction_band_eV": 4.08}, {"charges": "+1/0", "above_valence_band_eV": 1.57, "below_conduction_band_eV": 3.86}, {"charges": "0/-1", "above_valence_band_eV": 3.1, "below_conduction_band_eV": 2.34}, {"charges": "-1/-2", "above_valence_band_eV": 3.63, "below_conduction_band_eV": 1.81}, {"charges": "-2/-3", "above_valence_band_eV": 4.23, "below_conduction_band_eV": 1.21}], "formation_energy_with_fermi_level_at_valence_band_top_eV": {"+3": -3.57, "+2": -2.34, "+1": -0.99, "0": 0.59, "-1": 3.69, "-2": 7.32, "-3": 11.54}, "formation_energy_with_fermi_level_in_mid_gap_eV": 0.59, "growth_for_these_energies": {"favours_the_defect": "most", "chemical_potentials_from_elements_at_0_K_eV": {"Ru": -1.39, "Ta": -8.51}, "in_equilibrium_with": ["O₂ gas at 1000 K and 1 bar", "solid RuO₂ from the Materials Project", "solid Li₃TaO₄ from the Materials Project"]}, "unpaired_electrons": {"+3": 0, "+2": 1, "+1": 2, "0": 3, "-1": 2, "-2": 1, "-3": 0}, "capture_of_a_carrier": {"charge_before": -1, "captures": "hole", "zero_phonon_line_eV": 3.1, "relaxation_energy_eV": 0.81, "mean_phonon_energy_meV": 88, "huang_rhys_factor": 9.1, "classical_barrier_to_nonradiative_capture_eV": 1.63, "emission_peak_if_radiative_eV": 2.29, "emission_width_at_300_K_eV": 0.65}}, "bader_charges": {"method": "Bader's partition of r²SCAN's density in our DFT code, on VASP's structures and spins, in units of e. They are usually much smaller than formal charges.", "by_the_cell's_charge": {"+3": {"guest": 2.52, "atom_that_it_replaces": 3.05, "nearest_neighbours": [{"element": "O", "count": 6, "mean_charge": -0.98, "in_the_perfect_crystal": -1.32}]}, "+2": {"guest": 2.42, "atom_that_it_replaces": 3.05, "nearest_neighbours": [{"element": "O", "count": 6, "mean_charge": -1.04, "in_the_perfect_crystal": -1.32}]}, "+1": {"guest": 2.31, "atom_that_it_replaces": 3.05, "nearest_neighbours": [{"element": "O", "count": 6, "mean_charge": -1.11, "in_the_perfect_crystal": -1.32}]}, "0": {"guest": 2.19, "atom_that_it_replaces": 3.05, "nearest_neighbours": [{"element": "O", "count": 6, "mean_charge": -1.18, "in_the_perfect_crystal": -1.32}]}, "−1": {"guest": 1.95, "atom_that_it_replaces": 3.05, "nearest_neighbours": [{"element": "O", "count": 6, "mean_charge": -1.22, "in_the_perfect_crystal": -1.32}]}, "−2": {"guest": 1.65, "atom_that_it_replaces": 3.05, "nearest_neighbours": [{"element": "O", "count": 6, "mean_charge": -1.24, "in_the_perfect_crystal": -1.32}]}, "−3": {"guest": 1.36, "atom_that_it_replaces": 3.05, "nearest_neighbours": [{"element": "O", "count": 6, "mean_charge": -1.25, "in_the_perfect_crystal": -1.32}]}}}, "second_code": {"method": "Our DFT code repeated the stable states in r²SCAN as single points on VASP's structures and spins, with its own PAW files and its own energies of the elements. It then searched each for a lower electronic state, with the spin free and the atoms held. The structures, the band edges, any change in a larger supercell and any hydrogen-like estimate are taken from the first calculation, so those aren't checked.", "levels_above_valence_band": {"(+3/+2)": {"VASP_eV": 1.23, "dft_eV": 1.26, "difference_as_percent_of_the_gap": 0.5}, "(+2/+1)": {"VASP_eV": 1.35, "dft_eV": 1.39, "difference_as_percent_of_the_gap": 0.6}, "(+1/0)": {"VASP_eV": 1.57, "dft_eV": 1.61, "difference_as_percent_of_the_gap": 0.6}, "(0/−1)": {"VASP_eV": 3.1, "dft_eV": 3.11, "difference_as_percent_of_the_gap": 0.2}, "(−1/−2)": {"VASP_eV": 3.63, "dft_eV": 3.65, "difference_as_percent_of_the_gap": 0.3}, "(−2/−3)": {"VASP_eV": 4.23, "dft_eV": 4.29, "difference_as_percent_of_the_gap": 1.1}}, "formation_energy_from_the_elements_in_mid_gap": {"VASP_eV": 7.74, "dft_eV": 7.7, "difference_as_percent": -0.5}, "search_by_charge": {"+3": "It found no state more than 0.05 eV lower.", "+2": "It found no state more than 0.05 eV lower.", "+1": "It found no state more than 0.05 eV lower.", "0": "It found no state more than 0.05 eV lower.", "−1": "It found no state more than 0.05 eV lower.", "−2": "It found no state more than 0.05 eV lower.", "−3": "It found no state more than 0.05 eV lower."}}, "g0w0": {"method": "Our DFT code ran G₀W₀ from r²SCAN, without spin–orbit coupling, on the host's own cell, with a k-mesh of 3×3×3, and on the defect's closed shells, with the supercell's 80 sites and one k-point. A closed shell's quasiparticle gives the level with the atoms held, and our own code corrects that for the cell's size, taking its charge as a point. VASP's energy of the relaxation that follows is added where an electron leaves, and subtracted where one arrives. A level that takes several electrons at once is the mean of its steps. These levels weren't converged in the cell's size or checked against measurements, and a d or f level can depend strongly on the functional from which G₀W₀ starts.", "host's_gap_eV": 5.8, "levels": {"(+3/+2)": {"r²SCAN's_level_as_percent_of_HSE06's_gap": 23, "G₀W₀'s_level_above_its_valence_band_eV": 1.17, "as_percent_of_its_gap": 20, "steps": [{"from_charge": 3, "to_charge": 2, "G₀W₀'s_level_with_the_atoms_held_eV": 1.72, "r²SCAN's_relaxation_energy_eV": 0.62, "change_in_a_larger_supercell_eV": 0.08}]}, "(−2/−3)": {"r²SCAN's_level_as_percent_of_HSE06's_gap": 78, "G₀W₀'s_level_above_its_valence_band_eV": 4.58, "as_percent_of_its_gap": 79, "steps": [{"from_charge": -3, "to_charge": -2, "G₀W₀'s_level_with_the_atoms_held_eV": 4.08, "r²SCAN's_relaxation_energy_eV": 0.6, "change_in_a_larger_supercell_eV": -0.1}]}}}}, "HSE06": {"method": {"name": "HSE06 supercell at one k-point, with the atoms relaxed from where r²SCAN left them after a search in PBEsol, and also from where the other hybrid did, and corrected for its size, with r²SCAN's changes of energy in a larger supercell of 190 atoms", "program": "Our DFT code, after the semilocal runs in VASP 6.6.1, with our own scripts for the search, the relaxations and the size correction", "known_error": "As it's run here, against 33 measured levels of 4d and 5d metals on a site (21 in Si or Ge), this method was 0.12 eV off on average, or 10% of the gap (32% at worst), and mostly too high, where guessing mid-gap is 26% off. Any that it didn't find in the gap (6) count as at its edge. That passed our mark. The tests of the method as it's run here weren't blind: the calculation, and our rules for which values count, were refined after results on those cases had been seen, though nothing was fitted to them."}, "values": {"host_band_gap_eV": 5.43, "stable_charges": [3, 2, 1, 0, -1, -2, -3], "further_charges_may_be_stable": true, "transition_levels": [{"charges": "+3/+2", "above_valence_band_eV": 0.79, "below_conduction_band_eV": 4.64}, {"charges": "+2/+1", "above_valence_band_eV": 1.0, "below_conduction_band_eV": 4.43}, {"charges": "+1/0", "above_valence_band_eV": 1.27, "below_conduction_band_eV": 4.15}, {"charges": "0/-1", "above_valence_band_eV": 2.8, "below_conduction_band_eV": 2.63}, {"charges": "-1/-2", "above_valence_band_eV": 3.5, "below_conduction_band_eV": 1.92}, {"charges": "-2/-3", "above_valence_band_eV": 4.27, "below_conduction_band_eV": 1.16}], "capture_of_a_carrier": {"charge_before": -1, "captures": "hole", "zero_phonon_line_eV": 2.8, "relaxation_energy_eV": 0.85, "mean_phonon_energy_meV": 87, "huang_rhys_factor": 9.8, "classical_barrier_to_nonradiative_capture_eV": 1.12, "emission_peak_if_radiative_eV": 1.95, "emission_width_at_300_K_eV": 0.66}}}, "DD-RSH-CAM": {"method": {"name": "DD-RSH-CAM supercell at one k-point, with the atoms relaxed from where r²SCAN left them after a search in PBEsol, and also from where the other hybrid did, and corrected for its size, with r²SCAN's changes of energy in a larger supercell of 190 atoms", "program": "Our DFT code, after the semilocal runs in VASP 6.6.1, with our own scripts for the search, the relaxations and the size correction", "known_error": "As it's run here, against 31 measured levels of 4d and 5d metals on a site (21 in Si or Ge), this method was 0.17 eV off on average, or 13% of the gap (32% at worst), and mostly too high, where guessing mid-gap is 25% off. Any that it didn't find in the gap (6) count as at its edge. That passed our mark. It gave no value for 2 more. The tests of the method as it's run here weren't blind: the calculation, and our rules for which values count, were refined after results on those cases had been seen, though nothing was fitted to them."}, "values": {"host_band_gap_eV": 6.54, "stable_charges": [3, 2, 1, 0, -1, -2, -3], "further_charges_may_be_stable": true, "transition_levels": [{"charges": "+3/+2", "above_valence_band_eV": 1.2, "below_conduction_band_eV": 5.34}, {"charges": "+2/+1", "above_valence_band_eV": 1.85, "below_conduction_band_eV": 4.69}, {"charges": "+1/0", "above_valence_band_eV": 1.94, "below_conduction_band_eV": 4.6}, {"charges": "0/-1", "above_valence_band_eV": 3.4, "below_conduction_band_eV": 3.15}, {"charges": "-1/-2", "above_valence_band_eV": 4.12, "below_conduction_band_eV": 2.42}, {"charges": "-2/-3", "above_valence_band_eV": 4.98, "below_conduction_band_eV": 1.56}], "capture_of_a_carrier": {"charge_before": -1, "captures": "hole", "zero_phonon_line_eV": 3.4, "relaxation_energy_eV": 0.94, "mean_phonon_energy_meV": 91, "huang_rhys_factor": 10.3, "classical_barrier_to_nonradiative_capture_eV": 1.61, "emission_peak_if_radiative_eV": 2.46, "emission_width_at_300_K_eV": 0.71}}}}, "agreement": "The functionals r²SCAN, HSE06 and DD-RSH-CAM agree that this defect can turn positive (a donor level) or negative (an acceptor level), and that it is stable at a charge of +3, +2, +1, 0, −1, −2 and −3. A level counts here however deep it is, and needn't dope the crystal. Further charges may be stable in each. Of the levels that can be compared, (+2/+1) differs most: r²SCAN, HSE06 and DD-RSH-CAM put it 25%, 18% and 28% of the way up their gaps, and differ by 10% of the gap. These results aren't independent: the hybrids start from r²SCAN's structures and spins, or from each other's, and try no other charge, and r²SCAN takes HSE06's band edges.", "formation_energy_from_the_elements_in_mid_gap": {"about": "The guest comes from its element at 0 K, and any atom that it replaces returns to its own, so no compound limits their chemical potentials. The Fermi level is in the middle of HSE06's gap, and each method has its own lowest charge there. The elements have r²SCAN's structures and magnetic orders in each method, but for weak moments and moves worth under 0.05 eV, and any change that r²SCAN found in a larger supercell is added in each. Unless it's noted otherwise, the r²SCAN and rev-vdW-DF2 values are VASP's, shifted by our DFT code's difference from it on single points in r²SCAN. The HSE06 value comes from the same code and supercells as its levels, with no dispersion forces. The rev-vdW-DF2 value comes from single points in VASP on r²SCAN's structures and spins, at each charge within 0.5 eV of the lowest in r²SCAN. HSE06's and rev-vdW-DF2's formation energies haven't been checked against measurements. HSE06's value rests on elemental Ru and Ta, and a hybrid is poorly suited to a metal with partly filled d bands.", "r²SCAN": {"program": "VASP, shifted towards our DFT code", "charge": 0, "energy_eV": 7.7}, "HSE06": {"program": "our DFT code", "charge": 0, "energy_eV": 7.75, "by_charge_with_fermi_level_at_valence_band_top_eV": {"+3": 4.68, "+2": 5.48, "+1": 6.47, "0": 7.75, "−1": 10.55, "−2": 14.05, "−3": 18.32}}, "rev-vdW-DF2": {"program": "VASP, shifted towards our DFT code", "charge": 0, "energy_eV": 7.62}, "agreement": {"on_the_sign": "they agree", "spread_eV": 0.13, "spread_as_percent_of_the_mean_size": 2}}, "explaining_quantities": {"about": "These are for the first supercell, and the charges that came out stable, except those whose energy is only an estimate. Each functional relaxes from the last one's structure, and stops once it's predicted to gain under 8 meV more (16 in r²SCAN, after its first step), so distances may be a few hundredths of an Å off its own minimum, or still the last one's. One k-point can split bonds that should be equal, by as much as 6% for a soft centre in a narrow gap, and so a splitting of that size doesn't show a real distortion. A guest's move off its site may be false too. Orbitals are Kohn–Sham ones at the supercell's one k-point, which misses the band edges, and count from that functional's own valence-band top with no correction for the cell's charge, so they aren't transition levels. The nearest atoms needn't all be bonded.", "host_band_edges_on_r²SCAN's_structure_with_the_mean_potentials_aligned": {"r²SCAN": {"valence_band_top_eV": 0.0, "conduction_band_bottom_eV": 4.33}, "HSE06": {"valence_band_top_eV": -0.72, "conduction_band_bottom_eV": 4.71}}, "host_static_permittivity_in_r²SCAN_principal_values": [34.2, 39.5, 39.5], "r²SCAN": {"moments_and_shares": "within VASP's atomic spheres", "nearest_atoms_of_the_replaced_atom_Å": {"O": [1.92, 1.92, 1.92, 2.06, 2.07, 2.07]}, "by_charge": {"+3": {"nearest_atoms_Å": {"O": [1.8, 1.81, 1.81, 1.9, 1.92, 1.96]}, "guest_off_its_site_Å": 0.08, "largest_move_of_a_host_atom_Å": 0.19, "the_cell's_moment_μB": 0, "highest_filled_orbital": {"eV": -0.01, "percent_on_the_guest": 0}, "lowest_empty_orbital": {"eV": 0.79, "percent_on_the_guest": 48}}, "+2": {"nearest_atoms_Å": {"O": [1.8, 1.83, 1.85, 1.94, 1.97, 1.98]}, "guest_off_its_site_Å": 0.05, "largest_move_of_a_host_atom_Å": 0.16, "the_cell's_moment_μB": 1, "moment_on_the_guest_μB": 0.68, "highest_filled_orbital": {"eV": 0.56, "percent_on_the_guest": 44}, "lowest_empty_orbital": {"eV": 0.89, "percent_on_the_guest": 47}}, "+1": {"nearest_atoms_Å": {"O": [1.85, 1.86, 1.88, 1.98, 1.99, 2.0]}, "guest_off_its_site_Å": 0.04, "largest_move_of_a_host_atom_Å": 0.11, "the_cell's_moment_μB": 2, "moment_on_the_guest_μB": 1.34, "highest_filled_orbital": {"eV": 0.71, "percent_on_the_guest": 44}, "lowest_empty_orbital": {"eV": 1.02, "percent_on_the_guest": 48}}, "0": {"nearest_atoms_Å": {"O": [1.9, 1.91, 1.91, 2.01, 2.01, 2.01]}, "guest_off_its_site_Å": 0.04, "largest_move_of_a_host_atom_Å": 0.05, "the_cell's_moment_μB": 3, "moment_on_the_guest_μB": 2.03, "highest_filled_orbital": {"eV": 0.79, "percent_on_the_guest": 44}, "lowest_empty_orbital": {"eV": 2.46, "percent_on_the_guest": 68}}, "-1": {"nearest_atoms_Å": {"O": [1.92, 2.0, 2.0, 2.0, 2.03, 2.03]}, "guest_off_its_site_Å": 0.08, "largest_move_of_a_host_atom_Å": 0.07, "the_cell's_moment_μB": 2, "moment_on_the_guest_μB": 1.51, "highest_filled_orbital": {"eV": 2.21, "percent_on_the_guest": 71}, "lowest_empty_orbital": {"eV": 2.87, "percent_on_the_guest": 73}}, "-2": {"nearest_atoms_Å": {"O": [2.01, 2.01, 2.03, 2.04, 2.05, 2.06]}, "guest_off_its_site_Å": 0.09, "largest_move_of_a_host_atom_Å": 0.13, "the_cell's_moment_μB": 1, "moment_on_the_guest_μB": 0.83, "highest_filled_orbital": {"eV": 2.7, "percent_on_the_guest": 75}, "lowest_empty_orbital": {"eV": 3.39, "percent_on_the_guest": 76}}, "-3": {"nearest_atoms_Å": {"O": [2.04, 2.04, 2.05, 2.05, 2.06, 2.07]}, "guest_off_its_site_Å": 0.12, "largest_move_of_a_host_atom_Å": 0.17, "the_cell's_moment_μB": 0, "highest_filled_orbital": {"eV": 3.32, "percent_on_the_guest": 78}, "lowest_empty_orbital": {"eV": 4.36, "percent_on_the_guest": 0}}}}, "HSE06": {"moments_and_shares": "Hirshfeld's and Voronoi's, in our DFT code", "nearest_atoms_of_the_replaced_atom_Å": {"O": [1.91, 1.91, 1.91, 2.06, 2.06, 2.07]}, "by_charge": {"+3": {"nearest_atoms_Å": {"O": [1.73, 1.74, 1.75, 1.88, 1.93, 2.01]}, "guest_off_its_site_Å": 0.06, "largest_move_of_a_host_atom_Å": 0.23, "the_cell's_moment_μB": 0, "highest_filled_orbital": {"eV": -0.01, "percent_on_the_guest": 0}, "lowest_empty_orbital": {"eV": 1.7, "percent_on_the_guest": 42}}, "+2": {"nearest_atoms_Å": {"O": [1.72, 1.78, 1.79, 1.93, 2.0, 2.03]}, "guest_off_its_site_Å": 0.04, "largest_move_of_a_host_atom_Å": 0.24, "the_cell's_moment_μB": 1, "moment_on_the_guest_μB": 0.57, "highest_filled_orbital": {"eV": 0.27, "percent_on_the_guest": 29}, "lowest_empty_orbital": {"eV": 1.95, "percent_on_the_guest": 43}}, "+1": {"nearest_atoms_Å": {"O": [1.79, 1.8, 1.86, 1.99, 2.01, 2.03]}, "guest_off_its_site_Å": 0.03, "largest_move_of_a_host_atom_Å": 0.14, "the_cell's_moment_μB": 2, "moment_on_the_guest_μB": 1.28, "highest_filled_orbital": {"eV": 0.46, "percent_on_the_guest": 30}, "lowest_empty_orbital": {"eV": 2.11, "percent_on_the_guest": 44}}, "0": {"nearest_atoms_Å": {"O": [1.88, 1.88, 1.89, 2.0, 2.0, 2.0]}, "guest_off_its_site_Å": 0.04, "largest_move_of_a_host_atom_Å": 0.06, "the_cell's_moment_μB": 3, "moment_on_the_guest_μB": 2.0, "highest_filled_orbital": {"eV": 0.63, "percent_on_the_guest": 32}, "lowest_empty_orbital": {"eV": 3.66, "percent_on_the_guest": 58}}, "-1": {"nearest_atoms_Å": {"O": [1.89, 1.98, 1.98, 1.99, 2.02, 2.02]}, "guest_off_its_site_Å": 0.08, "largest_move_of_a_host_atom_Å": 0.08, "the_cell's_moment_μB": 2, "moment_on_the_guest_μB": 1.48, "highest_filled_orbital": {"eV": 1.95, "percent_on_the_guest": 57}, "lowest_empty_orbital": {"eV": 4.22, "percent_on_the_guest": 62}}, "-2": {"nearest_atoms_Å": {"O": [2.0, 2.0, 2.02, 2.03, 2.05, 2.05]}, "guest_off_its_site_Å": 0.1, "largest_move_of_a_host_atom_Å": 0.13, "the_cell's_moment_μB": 1, "moment_on_the_guest_μB": 0.81, "highest_filled_orbital": {"eV": 2.61, "percent_on_the_guest": 64}, "lowest_empty_orbital": {"eV": 4.91, "percent_on_the_guest": 62}}, "-3": {"nearest_atoms_Å": {"O": [2.05, 2.05, 2.06, 2.06, 2.07, 2.07]}, "guest_off_its_site_Å": 0.12, "largest_move_of_a_host_atom_Å": 0.18, "the_cell's_moment_μB": 0, "highest_filled_orbital": {"eV": 3.4, "percent_on_the_guest": 67}, "lowest_empty_orbital": {"eV": 5.49, "percent_on_the_guest": 0}}}}, "DD-RSH-CAM": {"moments_and_shares": "Hirshfeld's and Voronoi's, in our DFT code", "nearest_atoms_of_the_replaced_atom_Å": {"O": [1.9, 1.9, 1.91, 2.06, 2.06, 2.06]}, "by_charge": {"+3": {"nearest_atoms_Å": {"O": [1.8, 1.85, 1.91, 1.93, 1.97, 1.99]}, "guest_off_its_site_Å": 0.27, "largest_move_of_a_host_atom_Å": 0.53, "the_cell's_moment_μB": 0, "moment_on_the_guest_μB": 0.46, "highest_filled_orbital": {"eV": 0.12, "percent_on_the_guest": 19}, "lowest_empty_orbital": {"eV": 3.62, "percent_on_the_guest": 54}}, "+2": {"nearest_atoms_Å": {"O": [1.81, 1.87, 1.89, 1.98, 1.98, 1.99]}, "guest_off_its_site_Å": 0.22, "largest_move_of_a_host_atom_Å": 0.18, "the_cell's_moment_μB": 1, "moment_on_the_guest_μB": 1.93, "highest_filled_orbital": {"eV": 0.08, "percent_on_the_guest": 16}, "lowest_empty_orbital": {"eV": 4.19, "percent_on_the_guest": 8}}, "+1": {"nearest_atoms_Å": {"O": [1.84, 1.84, 1.91, 1.96, 2.0, 2.01]}, "guest_off_its_site_Å": 0.15, "largest_move_of_a_host_atom_Å": 0.19, "the_cell's_moment_μB": 2, "moment_on_the_guest_μB": 2.0, "highest_filled_orbital": {"eV": 0.25, "percent_on_the_guest": 24}, "lowest_empty_orbital": {"eV": 4.2, "percent_on_the_guest": 6}}, "0": {"nearest_atoms_Å": {"O": [1.87, 1.87, 1.88, 1.99, 2.0, 2.0]}, "guest_off_its_site_Å": 0.04, "largest_move_of_a_host_atom_Å": 0.06, "the_cell's_moment_μB": 3, "moment_on_the_guest_μB": 2.14, "highest_filled_orbital": {"eV": 0.32, "percent_on_the_guest": 24}, "lowest_empty_orbital": {"eV": 5.0, "percent_on_the_guest": 59}}, "-1": {"nearest_atoms_Å": {"O": [1.89, 1.98, 1.98, 1.99, 2.01, 2.01]}, "guest_off_its_site_Å": 0.08, "largest_move_of_a_host_atom_Å": 0.08, "the_cell's_moment_μB": 2, "moment_on_the_guest_μB": 1.56, "highest_filled_orbital": {"eV": 1.78, "percent_on_the_guest": 55}, "lowest_empty_orbital": {"eV": 5.63, "percent_on_the_guest": 60}}, "-2": {"nearest_atoms_Å": {"O": [2.01, 2.01, 2.03, 2.04, 2.04, 2.05]}, "guest_off_its_site_Å": 0.09, "largest_move_of_a_host_atom_Å": 0.12, "the_cell's_moment_μB": 1, "moment_on_the_guest_μB": 0.84, "highest_filled_orbital": {"eV": 2.42, "percent_on_the_guest": 63}, "lowest_empty_orbital": {"eV": 6.32, "percent_on_the_guest": 56}}, "-3": {"nearest_atoms_Å": {"O": [2.07, 2.08, 2.08, 2.09, 2.09, 2.09]}, "guest_off_its_site_Å": 0.12, "largest_move_of_a_host_atom_Å": 0.24, "the_cell's_moment_μB": 0, "highest_filled_orbital": {"eV": 3.3, "percent_on_the_guest": 69}, "lowest_empty_orbital": {"eV": 6.61, "percent_on_the_guest": 0}}}}}, "structure": {"host": {"relaxed_in": "r²SCAN", "relaxed_by": "our DFT code", "cell": {"a": 5.137, "c": 13.801}, "sites": [["Li", "6a", 0, 0, 0], ["Ta", "6a", 0, 0, 0.2171], ["O", "18b", 0.0471, 0.3436, 0.286]], "starting_structure": "a measured one from the Crystallography Open Database"}, "defect_in_r²SCAN": {"supercell_vectors_Å": [[5.137, -8.898, 0.0], [-5.137, -8.898, 0.0], [-5.137, -2.966, -9.201]], "the_16_nearest_atoms_from_the_guest_by_charge_Å": {"+3": [["O", -0.91, -1.19, 1.0], ["O", 1.5, -0.16, 0.99], ["O", -0.58, 1.42, 0.97], ["O", 0.59, -1.37, -1.18], ["O", -1.5, 0.23, -1.18], ["O", 0.93, 1.25, -1.18], ["Li", 0.02, 0.03, -3.1], ["Li", 2.62, -1.51, -0.65], ["Li", -2.65, -1.48, -0.64], ["Li", 0.04, 3.05, -0.66], ["Li", 0.06, -3.01, 1.72], ["Li", -2.64, 1.5, 1.71], ["Li", 2.6, 1.57, 1.72], ["O", 1.95, -2.85, 1.01], ["O", -3.46, -0.21, 1.02], ["O", 1.53, 3.14, 1.02]], "+2": [["O", 1.5, -0.17, 0.98], ["O", -0.92, -1.23, 0.99], ["O", -0.63, 1.44, 0.98], ["O", -1.49, 0.2, -1.22], ["O", 0.61, -1.41, -1.24], ["O", 0.93, 1.25, -1.22], ["Li", 0.02, 0.0, -3.01], ["Li", -2.6, -1.49, -0.66], ["Li", 0.04, 3.01, -0.65], ["Li", 2.59, -1.51, -0.69], ["Li", -2.6, 1.48, 1.68], ["Li", 0.04, -3.0, 1.66], ["Li", 2.61, 1.56, 1.7], ["O", 1.95, -2.87, 0.99], ["O", -3.47, -0.23, 1.0], ["O", 1.55, 3.14, 1.0]], "+1": [["O", 1.54, -0.19, 1.0], ["O", -0.63, 1.44, 0.99], ["O", -0.96, -1.27, 1.01], ["O", -1.53, 0.17, -1.25], ["O", 0.61, -1.42, -1.25], ["O", 0.93, 1.25, -1.25], ["Li", 0.01, 0.01, -2.94], ["Li", -2.55, -1.49, -0.64], ["Li", 0.01, 2.96, -0.65], ["Li", 2.56, -1.49, -0.67], ["Li", 0.01, -2.97, 1.64], ["Li", 2.58, 1.51, 1.66], ["Li", -2.59, 1.48, 1.67], ["O", 1.55, 3.12, 1.0], ["O", 1.94, -2.91, 0.99], ["O", -3.49, -0.22, 1.01]], "0": [["O", 1.6, -0.2, 1.01], ["O", -0.99, -1.28, 1.01], ["O", -0.63, 1.5, 1.0], ["O", 0.62, -1.43, -1.26], ["O", 0.94, 1.26, -1.26], ["O", -1.56, 0.19, -1.26], ["Li", 0.0, 0.01, -2.9], ["Li", -2.54, -1.47, -0.64], ["Li", 2.54, -1.46, -0.64], ["Li", 0.0, 2.94, -0.64], ["Li", 0.01, -2.94, 1.62], ["Li", -2.56, 1.47, 1.63], ["Li", 2.56, 1.5, 1.63], ["O", 1.93, -2.91, 1.0], ["O", 1.57, 3.13, 1.0], ["O", -3.5, -0.2, 1.01]], "-1": [["O", 1.59, -0.22, 1.04], ["O", -0.66, 1.55, 1.07], ["O", -1.05, -1.31, 1.09], ["O", -1.57, 0.19, -1.23], ["O", 0.93, 1.28, -1.27], ["O", 0.6, -1.49, -1.25], ["Li", 0.0, -0.01, -2.84], ["Li", 2.5, -1.45, -0.61], ["Li", -0.02, 2.91, -0.58], ["Li", -2.52, -1.47, -0.59], ["Li", 2.52, 1.48, 1.66], ["Li", -0.02, -2.94, 1.64], ["Li", -2.57, 1.46, 1.67], ["O", 1.9, -2.93, 1.03], ["O", 1.56, 3.13, 1.04], ["O", -3.53, -0.2, 1.05]], "-2": [["O", 1.67, -0.22, 1.09], ["O", -1.06, -1.3, 1.11], ["O", 0.94, 1.28, -1.26], ["O", -1.61, 0.22, -1.22], ["O", 0.61, -1.51, -1.25], ["O", -0.64, 1.59, 1.14], ["Li", -0.02, 0.0, -2.76], ["Li", 2.47, -1.41, -0.56], ["Li", -2.47, -1.45, -0.57], ["Li", -0.03, 2.87, -0.55], ["Li", -0.01, -2.9, 1.64], ["Li", 2.5, 1.49, 1.67], ["Li", -2.54, 1.47, 1.67], ["O", 1.9, -2.93, 1.05], ["O", 1.57, 3.15, 1.07], ["O", -3.53, -0.18, 1.07]], "-3": [["O", 0.6, -1.52, -1.22], ["O", 1.01, 1.29, -1.23], ["O", -1.62, 0.23, -1.23], ["O", -0.62, 1.58, 1.16], ["O", -1.07, -1.33, 1.15], ["O", 1.7, -0.25, 1.14], ["Li", 0.0, 0.0, -2.69], ["Li", -2.43, -1.43, -0.53], ["Li", 2.45, -1.39, -0.52], ["Li", -0.02, 2.83, -0.53], ["Li", 0.02, -2.89, 1.68], ["Li", 2.5, 1.47, 1.68], ["Li", -2.52, 1.44, 1.69], ["O", 1.92, -2.94, 1.08], ["O", 1.59, 3.14, 1.08], ["O", -3.51, -0.19, 1.09]]}}}, "notes": {"on all the methods": ["Charges from +3 to −3 were calculated, in a supercell of 80 atoms whose images lie 10.3 Å apart. There, at one mean-value k-point, away from Γ, VASP relaxed 77 defect structures with PBEsol, and then, with r²SCAN, the best at each charge that the defect held. A relaxation stops, often at its first step in the second functional, once it is predicted to gain under 4 meV more in the first or 8 meV in the second (16 after its first step), and that gain is counted. One that runs out of steps may have up to 50 meV left. The size correction (after Kumagai and Oba) uses a static permittivity of 34 to 39 by axis. Of the structures in PBEsol, 36 began from random distortions, at charges of +3, +2, +1, 0, −1, −2 and −3. Where PBEsol left other forms near the best there, the lowest few were relaxed in r²SCAN too. That stage found no clearly lower state that is counted. Since the first supercell's size can decide between close structures, one more of them, at a charge of +3, was relaxed in r²SCAN in a larger one too. No clearly lower state came of that.", "No charge more positive than +3 was calculated, though it may reach one, so a level may be missing, and the formation energy too high.", "Only the nearest neighbours are listed, so longer bonds may be left out.", "Every value leaves out spin–orbit coupling, which in r²SCAN narrows the host's gap by 0.12 eV (3%).", "The host was relaxed with its symmetry kept. On a coarser k-mesh that both codes took, VASP's gap with the supercell's PAW files differs from our DFT code's in HSE06 by −0.098 eV (−1.8%), and in DD-RSH-CAM by −0.198 eV (−3.0%). The conduction-band bottom is set by our DFT code's gap, so depths below it from VASP's cells would change by as much against VASP's own.", "DD-RSH-CAM's share of exact exchange comes from the electronic permittivity in r²SCAN, and wasn't made self-consistent. Fitted to the screening in the random-phase approximation on r²SCAN's bands, its inverse range is 1.42 Å⁻¹.", "The search can still miss a lower structure. In 91 settled defects of a random sample, twelve further random starting structures at each charge that they held lowered the least energy at some Fermi level by over 0.1 eV in 11, in r²SCAN's first supercell. The median of those falls was 0.4 eV (17% of the gap), and the largest 1.9 eV. Counting unstable charges too, 27 of 424 states fell by over 0.1 eV. This record's values include no such further random structures.", "To scale any error here, 0.1 eV is 1.8% of this crystal's gap in HSE06. The tests and other runs of ours that the methods' notes cite mostly used earlier builds of the programs."], "on r²SCAN": ["Aligned by the mean electrostatic potential, HSE06's valence-band top lies 0.72 eV below r²SCAN's, and its conduction-band bottom 0.38 eV above r²SCAN's, whose gap is 4.33 eV with the supercell's settings. Unless it is said below, a deep level stays put while those edges move, so its depth changes by that edge's shift.", "With r²SCAN, VASP also relaxed the states that are stable or nearly so in a larger supercell, of 190 atoms whose images lie 13.7 Å apart, and corrected them likewise. That changed their energies by −0.03 eV at +3, +0.05 eV at +2, +0.01 eV at +1, 0.00 eV at 0, +0.02 eV at −1, +0.03 eV at −2 and −0.07 eV at −3. The results include those changes, while the structures and the relaxation that follows a capture are the first cell's. Any other charge takes the change of the nearest one that was repeated. Counting from the valence-band top, the first cell alone gave (+3/+2) at 1.16 eV; (+2/+1) at 1.39 eV; (+1/0) at 1.58 eV; (0/−1) at 3.09 eV; (−1/−2) at 3.62 eV; (−2/−3) at 4.32 eV.", "At a charge of −3, it has 6 O at 2.04 to 2.07 Å, where Ta had 6 O at 1.91 to 2.07 Å. At a charge of −2, with one unpaired electron and 82% of the atoms' spin on one Ru, it has 6 O at 2.01 to 2.06 Å, where Ta had 6 O at 1.91 to 2.07 Å. At a charge of −1, with two unpaired electrons and 78% of the atoms' spin on one Ru, it has 6 O at 1.92 to 2.03 Å, where Ta had 6 O at 1.91 to 2.07 Å. At a charge of 0, with three unpaired electrons and 72% of the atoms' spin on one Ru, it has 6 O at 1.90 to 2.01 Å, where Ta had 6 O at 1.91 to 2.07 Å. At a charge of +1, with two unpaired electrons and 71% of the atoms' spin on one Ru, it has 6 O at 1.85 to 2.00 Å, where Ta had 6 O at 1.91 to 2.07 Å.", "At a charge of −1 the defect can capture a hole from the valence-band top, which frees 3.10 eV. The atoms then move, by 1.4 amu^½ Å in mass-weighted distance, and give 0.81 eV to phonons, so the emission peaks at 2.29 eV. Of that relaxation, 0.36 eV is the correction for the cell's size, mostly for the ions' polarisation beyond it. The motion and its forces are only those within the cell. By the forces that set off that motion, the phonons' mean energy is 88 meV, and so the Huang–Rhys factor is 9.1. That makes the band 0.63 eV wide at half its height in the cold, and 0.65 eV at 300 K. The two states' parabolas cross 1.6 eV up, which is the classical barrier to capture without light. Any error in HSE06's gap passes into these energies. Stiff modes rule the phonons' mean energy, so the Huang–Rhys factor is a lower bound. This isn't the light of a transition within Ru's own d or f shells, which wasn't calculated. The hole is taken from its band's edge, though by this method it first traps itself in this crystal, by 0.79 eV, which would lower the zero-phonon line by as much. In our tests of an earlier version of this method in GaN, emission peaks were 0.15 to 0.9 eV too low, or 4 to 26% of its gap.", "Where Ru has a partly filled d or f shell, its levels are less sure, since r²SCAN misplaces such a shell.", "O₂ is taken as no richer than at 1000 K and 1 bar, and all else is at 0 K. With the Fermi level less than 1.19 eV above the valence-band top, or less than 1.78 eV below the conduction-band bottom, its energy is below zero, so it would form until it had pushed the Fermi level back.", "The charges +2 and +1 are stable by 0.11 eV at most, which is within this method's error, so they may not all be stable. Its structure at a charge of +3 and +2 isn't described here, and may differ by bonds that are broken or made. In such a compound of Ta, HSE06's gap may be too wide as well as too narrow, and the levels' depths err with it. The edges' error also passes into the formation energies of charged states, and of those with a shallow or localised carrier.", "The chemical potentials rest on energies at 0 K in r²SCAN, by our DFT code, of the elements, the host and any competing phases, each relaxed within its symmetry and searched for lower magnetic states in small cells. Those phases were picked from lists of known and predicted crystals by earlier calculations and learned potentials' estimates, so one may have been missed. Unmeasured cells that seem to be only the host with a little of the guest weren't counted."], "on HSE06": ["Our DFT code then relaxed the perfect cell and ten of the defect's structures in HSE06, on the same lattice. The perfect cell's atoms moved by up to 0.02 Å, which gained 0.08 eV, and the defect's structures were given the same moves beforehand. The valence-band top and the gap of 5.43 eV are HSE06's by our DFT code for the crystal's own cell, whose atoms were relaxed likewise, but on a k-mesh and with its symmetry kept. That narrowed the gap by 0.01 eV.", "At each structure's end our DFT code searched for a lower electronic state, with the net spin free. The atoms were held in that search, so it can miss a state that is lower only once they have moved. For the states that count it found none more than 0.03 eV lower.", "At a charge of +3 the defect was also relaxed from the structure and spin that it has in DD-RSH-CAM, which gave no clearly lower state that it holds tightly. At a charge of +2 the defect was also relaxed from the structure and spin that it has in DD-RSH-CAM, which gave no clearly lower state that it holds tightly. At a charge of +1 the defect was also relaxed from the structure and spin that it has in DD-RSH-CAM, which gave no clearly lower state that it holds tightly.", "With r²SCAN, VASP also relaxed the states that are stable or nearly so in a larger supercell, of 190 atoms whose images lie 13.7 Å apart, and corrected them likewise. That changed their energies by −0.03 eV at +3, +0.05 eV at +2, +0.01 eV at +1, 0.00 eV at 0, +0.02 eV at −1, +0.03 eV at −2 and −0.07 eV at −3. HSE06 wasn't run in that cell, and its energies at those charges are given the same changes. Any other charge takes the change of the nearest one that was repeated.", "As the Fermi level rises through the gap, the defect's charge goes from +3 to +2, then +1, then 0, then −1, then −2, then −3. (+3/+2) lies 0.79 eV above the valence-band top and 4.64 eV below the conduction-band bottom. (+2/+1) lies 1.00 eV above the valence-band top and 4.43 eV below the conduction-band bottom. (+1/0) lies 1.27 eV above the valence-band top and 4.15 eV below the conduction-band bottom. (0/−1) lies 2.80 eV above the valence-band top and 2.63 eV below the conduction-band bottom. (−1/−2) lies 3.50 eV above the valence-band top and 1.92 eV below the conduction-band bottom. (−2/−3) lies 4.27 eV above the valence-band top and 1.16 eV below the conduction-band bottom.", "Counting from the valence-band top, the study from r²SCAN's energies, in HSE06's gap of 5.44 eV on r²SCAN's structure, has (+3/+2) at 1.23 eV; (+2/+1) at 1.35 eV; (+1/0) at 1.57 eV; (0/−1) at 3.10 eV; (−1/−2) at 3.63 eV; (−2/−3) at 4.23 eV.", "At a charge of −3, it has 6 O at 2.06 Å, where Ta had 6 O at 1.90 to 2.07 Å. At a charge of −2, with one unpaired electron and 79% of the atoms' spin on one Ru, it has 6 O at 2.00 to 2.05 Å, where Ta had 6 O at 1.90 to 2.07 Å. At a charge of −1, with two unpaired electrons and 74% of the atoms' spin on one Ru, it has 6 O at 1.89 to 2.02 Å, where Ta had 6 O at 1.90 to 2.07 Å. At a charge of 0, with three unpaired electrons and 67% of the atoms' spin on one Ru, it has 6 O at 1.88 to 2.00 Å, where Ta had 6 O at 1.90 to 2.07 Å. At a charge of +1, with two unpaired electrons and 63% of the atoms' spin on one Ru, it has 6 O at 1.79 to 2.03 Å, where Ta had 6 O at 1.90 to 2.07 Å.", "The defect's own relaxation in HSE06 gained 0.14 eV at +3, 0.12 eV at +2, 0.08 eV at +1, 0.02 eV at 0, 0.01 eV at −1, 0.02 eV at −2 and 0.06 eV at −3.", "At a charge of −1 the defect can capture a hole from the valence-band top, which frees 2.80 eV. The atoms then move, by 1.6 amu^½ Å in mass-weighted distance, and give 0.85 eV to phonons, so the emission peaks at 1.95 eV. Of that relaxation, 0.38 eV is the correction for the cell's size, mostly for the ions' polarisation beyond it. The motion and its forces are only those within the cell. By the forces that set off that motion, the phonons' mean energy is 87 meV, and so the Huang–Rhys factor is 9.8. That makes the band 0.64 eV wide at half its height in the cold, and 0.66 eV at 300 K. The two states' parabolas cross 1.1 eV up, which is the classical barrier to capture without light. Any error in HSE06's gap passes into these energies. Stiff modes rule the phonons' mean energy, so the Huang–Rhys factor is a lower bound. This isn't the light of a transition within Ru's own d or f shells, which wasn't calculated. This hybrid's light, as it's calculated here, wasn't checked against measurement.", "Where Ru has a partly filled d or f shell, its levels are less sure, since its starting structures and spins come from semilocal functionals, and a hybrid too can misplace such a shell.", "The charge +2 is stable by only 0.10 eV, which is within this method's error, so it may not be stable at all. In such a compound of Ta, HSE06's gap may be too wide as well as too narrow, and the levels' depths err with it."], "on DD-RSH-CAM": ["Our DFT code then relaxed the perfect cell and ten of the defect's structures in DD-RSH-CAM, on the same lattice. The perfect cell's atoms moved by up to 0.04 Å, which gained 0.30 eV, and the defect's structures were given the same moves beforehand. The valence-band top and the gap of 6.54 eV are DD-RSH-CAM's by our DFT code for the crystal's own cell, whose atoms were relaxed likewise, but on a k-mesh and with its symmetry kept. That narrowed the gap by 0.01 eV. DD-RSH-CAM's share of exact exchange falls from 100% at short range to 22% at long range, which is the inverse of the crystal's electronic permittivity, and is half way between at 0.3 Å. Where a band edge is made of d levels whose shell isn't full, DD-RSH-CAM's gap can be far too wide: by 1 to 3 eV in the monoxides from MnO to NiO (Liu et al., 2020, J. Phys.: Condens. Matter 32, 015502). In our tests it is 0.7 eV too wide in TiO₂, whose shell is empty, and in LiCoO₂, whose cobalt has no moment, it is 6.5 eV where HSE06 gives 4.2.", "At each structure's end our DFT code searched for a lower electronic state, with the net spin free. The atoms were held in that search, so it can miss a state that is lower only once they have moved. At a charge of +3 the state that counts is that search's, with opposed moments and no net spin, and lies 1.11 eV below the state with no net spin from which the search began, which is part of its gain on relaxing.", "At a charge of +3 the defect was also relaxed from the structure and spin that it has in HSE06, which gave no clearly lower state that it holds tightly. At a charge of +2 the defect was also relaxed from the structure and spin that it has in HSE06, which gave no clearly lower state that it holds tightly. At a charge of +1 the defect was also relaxed from the structure and spin that it has in HSE06, which gave no clearly lower state that it holds tightly.", "With r²SCAN, VASP also relaxed the states that are stable or nearly so in a larger supercell, of 190 atoms whose images lie 13.7 Å apart, and corrected them likewise. That changed their energies by −0.03 eV at +3, +0.05 eV at +2, +0.01 eV at +1, 0.00 eV at 0, +0.02 eV at −1, +0.03 eV at −2 and −0.07 eV at −3. DD-RSH-CAM wasn't run in that cell, and its energies at those charges are given the same changes. Any other charge takes the change of the nearest one that was repeated.", "As the Fermi level rises through the gap, the defect's charge goes from +3 to +2, then +1, then 0, then −1, then −2, then −3. (+3/+2) lies 1.20 eV above the valence-band top and 5.34 eV below the conduction-band bottom. (+2/+1) lies 1.85 eV above the valence-band top and 4.69 eV below the conduction-band bottom. (+1/0) lies 1.94 eV above the valence-band top and 4.60 eV below the conduction-band bottom. (0/−1) lies 3.40 eV above the valence-band top and 3.15 eV below the conduction-band bottom. (−1/−2) lies 4.12 eV above the valence-band top and 2.42 eV below the conduction-band bottom. (−2/−3) lies 4.98 eV above the valence-band top and 1.56 eV below the conduction-band bottom.", "Counting from the valence-band top, the study from r²SCAN's energies, in HSE06's gap of 5.4 eV, has (+3/+2) at 1.23 eV; (+2/+1) at 1.35 eV; (+1/0) at 1.57 eV; (0/−1) at 3.10 eV; (−1/−2) at 3.63 eV; (−2/−3) at 4.23 eV. That puts (+3/+2) 4.20 eV, (+2/+1) 4.09 eV, (+1/0) 3.86 eV, (0/−1) 2.34 eV, (−1/−2) 1.81 eV and (−2/−3) 1.21 eV below HSE06's conduction-band bottom.", "At a charge of −3, it has 6 O at 2.08 Å, where Ta had 6 O at 1.90 to 2.07 Å. At a charge of −2, with one unpaired electron and 84% of the atoms' spin on one Ru, it has 6 O at 2.01 to 2.05 Å, where Ta had 6 O at 1.90 to 2.07 Å. At a charge of −1, with two unpaired electrons and 78% of the atoms' spin on one Ru, it has 6 O at 1.89 to 2.01 Å, where Ta had 6 O at 1.90 to 2.07 Å. At a charge of 0, with three unpaired electrons and 71% of the atoms' spin on one Ru, it has 6 O at 1.87 to 2.00 Å, where Ta had 6 O at 1.90 to 2.07 Å. At a charge of +1, with two unpaired electrons and 75% of the atoms' spin on one Ru and one O, it has 6 O at 1.84 to 2.01 Å, where Ta had 6 O at 1.90 to 2.07 Å.", "The defect's own relaxation in DD-RSH-CAM gained 1.54 eV at +3, 0.74 eV at +2, 0.37 eV at +1, 0.04 eV at 0, 0.02 eV at −1, 0.05 eV at −2 and 0.18 eV at −3.", "At a charge of −1 the defect can capture a hole from the valence-band top, which frees 3.40 eV. The atoms then move, by 1.6 amu^½ Å in mass-weighted distance, and give 0.94 eV to phonons, so the emission peaks at 2.46 eV. Of that relaxation, 0.39 eV is the correction for the cell's size, mostly for the ions' polarisation beyond it. The motion and its forces are only those within the cell. By the forces that set off that motion, the phonons' mean energy is 91 meV, and so the Huang–Rhys factor is 10. That makes the band 0.69 eV wide at half its height in the cold, and 0.71 eV at 300 K. The two states' parabolas cross 1.6 eV up, which is the classical barrier to capture without light. Any error in DD-RSH-CAM's gap passes into these energies. Stiff modes rule the phonons' mean energy, so the Huang–Rhys factor is a lower bound. This isn't the light of a transition within Ru's own d or f shells, which wasn't calculated. This hybrid's light, as it's calculated here, wasn't checked against measurement.", "Where Ru has a partly filled d or f shell, its levels are less sure, since its starting structures and spins come from semilocal functionals, and a hybrid too can misplace such a shell.", "The charge +1 is stable by only 0.04 eV, which is within this method's error, so it may not be stable at all.", "The search can miss holes that are trapped on separate anions, and the hybrid was given a further start for them only where its notes say so, on one choice of atoms. So a state with several holes may lie lower than any here, by some tenths of an eV or more, which would move or add levels on the valence band's side."]}, "run_times": ["HSE06 single point, with a search for lower states, in our DFT code, 2 runs (80 atoms): 482 to 496 s each on 8 vCPUs (AMD EPYC).", "HSE06 relaxation, with a search for lower states, in our DFT code, 11 runs (80 atoms): 239 to 11,296 s each on 8 vCPUs (AMD EPYC, Intel Xeon).", "HSE06 band edges of the host in our DFT code (10 atoms): 16 s on 16 vCPUs (AMD EPYC).", "HSE06 relaxation of the host's own cell in our DFT code (10 atoms): 72 s on 8 vCPUs (Intel Xeon).", "HSE06 band edges of the host in our DFT code (10 atoms): 183 s on 8 vCPUs (Intel Xeon).", "DD-RSH-CAM single point, with a search for lower states, in our DFT code, 2 runs (80 atoms): 613 to 703 s each on 8 vCPUs (AMD EPYC, Intel Xeon).", "DD-RSH-CAM relaxation, with a search for lower states, in our DFT code, 12 runs (80 atoms): 610 to 11,812 s each on 8 vCPUs (AMD EPYC, Intel Xeon).", "DD-RSH-CAM band edges of the host in our DFT code (10 atoms): 32 s on 16 vCPUs (AMD EPYC).", "DD-RSH-CAM relaxation of the host's own cell in our DFT code (10 atoms): 115 s on 8 vCPUs (AMD EPYC).", "DD-RSH-CAM band edges of the host in our DFT code (10 atoms): 120 s on 8 vCPUs (AMD EPYC).", "HSE06 single point of a reference in our DFT code, 2 runs (1 to 2 atoms): 27 to 45 s each on 8 vCPUs (AMD EPYC).", "r²SCAN single point, with a search for lower states, in our DFT code, 8 runs (80 atoms): 76 to 187 s each on 8 vCPUs (AMD EPYC, Intel Xeon).", "r²SCAN single point of a reference in our DFT code, 2 runs (1 to 2 atoms): 4 to 10 s each on 8 vCPUs (AMD EPYC).", "G₀W₀ of the host in our DFT code (10 atoms): 7 s on 16 vCPUs (AMD EPYC).", "G₀W₀ of a doped supercell in our DFT code, 2 runs (80 atoms): 61 to 87 s each on 16 vCPUs (AMD EPYC, Intel Xeon)."]}